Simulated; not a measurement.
{"formula": "CsBF4", "space_group": "Pnma", "property": "point defect", "of": {"defect": "interstitial H"}, "method": {"name": "r²SCAN supercell at one k-point, searched from several starting structures in PBEsol, relaxed in VASP, given its energies by single points in our DFT code, corrected for its size, and set against HSE06's band edges", "program": "VASP 6.6.1 for the supercells' structures, with our DFT code for their energies, our DFT code for the band edges and the permittivity, and pydefect 0.10.1 for the correction", "known_error": "Hydrogen's levels were 0.07 eV from measured ones on average in eight semiconductors, though in wide gaps it came out deep where a shallow state is also seen; formation energies were 0.5 eV off for Schottky and Frenkel pairs, nearly all in halides, and a like calculation of neutral oxygen vacancies was 0.8 eV off. All those tests but the oxygen vacancies' had VASP's energies for the supercells, and not our DFT code's. The cells weren't relaxed again in our DFT code, which would usually change the energies only slightly."}, "notes": ["Charges from +1 to −1 were calculated, in a supercell of 48 atoms whose images lie 9.5 Å apart. There, at one mean-value k-point, away from Γ, VASP relaxed eleven defect structures with PBEsol, and then, with r²SCAN, the best at each charge that the defect held. A relaxation stops, often at its first step in the second functional, once it is predicted to gain under 4 meV more in the first or 8 meV in the second, and that gain is counted. One that runs out of steps may have up to 50 meV left. The size correction (after Kumagai and Oba) uses a static permittivity of 4.2 to 5.4 by axis.", "Only its likeliest places were calculated, so a lower one may have been missed. Only the nearest neighbours are listed, so longer bonds may be left out. HSE06 often makes so wide a gap too narrow, by a few tenths of an eV or, in the widest, by over 2 eV, so levels may lie further from one edge or both than is given, and one just inside the true gap may be missed. The edges' error also passes into the formation energies of charged states, and of those with a shallow or localised carrier.", "The remaining notes are on the crystal's structure and ground state.", "The gap of a halide in r²SCAN is typically 25 to 35% too narrow, by our tests."], "caution": "Some of these results are doubtful; see the notes after them.", "structure": {"cell": {"a": 9.73, "b": 5.702, "c": 7.653}, "sites": [["Cs", "4c", 0.1967, 0.25, 0.1559], ["B", "4c", 0.0406, 0.25, 0.7047], ["F", "4c", 0.1237, 0.25, 0.556], ["F", "4c", 0.4013, 0.25, 0.8405], ["F", "8d", 0.0693, 0.0494, 0.806]], "relaxed_in": "r²SCAN", "starting_structure": "a measured one from the Crystallography Open Database"}, "values": {"host_band_gap_eV": 10.04, "stable_charges": [1, -1], "transition_levels": [{"charges": "+1/-1", "above_valence_band_eV": 6.36, "below_conduction_band_eV": 3.68}], "formation_energy_with_fermi_level_at_valence_band_top_eV": {"+1": -3.32, "0": 3.27, "-1": 9.4}, "formation_energy_with_fermi_level_in_mid_gap_eV": 1.7, "growth_for_these_energies": {"favours_the_defect": "most", "chemical_potentials_from_elements_at_0_K_eV": {"H": -0.71}, "in_equilibrium_with": ["H₂ gas at 1000 K and 1 bar"]}}, "ground_state": {"method": "r²SCAN", "program": "our DFT code", "energy_above_hull_meV_per_atom": 0, "magnetic_order": "none"}, "notes_on_the_results": {"notes": ["Aligned by the mean electrostatic potential, HSE06's valence-band top lies 1.15 eV below r²SCAN's, and its conduction-band bottom 0.16 eV above r²SCAN's, whose gap is 8.74 eV with the supercell's settings. Unless it is said below, a deep level stays put while those edges move, so its depth changes by that edge's shift.", "The formation energies and levels are from single points in our DFT code with r²SCAN, at the same k-point, on the structures that VASP relaxed: the perfect cell's and the defect's at charges of +1, 0 and −1. The elements' energies are our DFT code's too, as the chemical potentials are. The structures, the spins, the orbitals that decide which states count and the relaxation that follows a capture are VASP's. So are r²SCAN's own gap and band edges above.", "The level (+1/−1) takes more than one electron at once (negative U), and there the charge 0 lies 0.23 eV higher.", "At a charge of +1, it has 2 F at 1.15 Å. At a charge of −1, it has 1 B at 1.20 Å, and one F atom has moved 1.3 Å away from it.", "At a charge of −1 the defect can capture a hole from the valence-band top, which frees 6.13 eV. Its luminescence isn't settled, since the run at a charge of 0 with the atoms held didn't finish. This capture is at the level (0/−1), 6.13 eV above the valence-band top and 3.91 eV below the conduction-band bottom. That isn't among the levels above, since the state at a charge of 0 misses being stable by 0.23 eV where it comes nearest. In that state, with one unpaired electron and 80% of the atoms' spin on one H, it has 4 F at 2.23 to 2.61 Å and 1 B at 2.70 Å.", "At a charge of +1 at least one starting structure didn't settle, or rearranged the whole cell, and is left out.", "H₂ is taken as no richer than at 1000 K and 1 bar, and all else is at 0 K. Steam and hydrogen's other gaseous compounds are counted only as solids at 0 K, so in a crystal that hydrogen reduces easily the true formation energy is higher. With the Fermi level less than 3.32 eV above the valence-band top, or less than 0.64 eV below the conduction-band bottom, its energy is below zero, so it would form until it had pushed the Fermi level back.", "The remaining notes are on the crystal's structure and ground state.", "Learned potentials relaxed some other structures of this formula and put them higher, and DFT didn't calculate them, so one may still be lower."]}, "run_times": {"this_property": ["Our DFT code, r²SCAN single point (24 atoms, 24 k-points): 24 s on 4 vCPUs (Intel Xeon).", "Our DFT code, HSE06 single point (24 atoms, 18 k-points): 45 s on 16 vCPUs (AMD EPYC).", "Our DFT code, r²SCAN single point with band energies (24 atoms, 54 k-points, bands at 4 k-points): 34 s on 4 vCPUs (Intel Xeon).", "Our DFT code, r²SCAN DFPT Γ-point phonons, permittivity and Born charges with their ground state (24 atoms, 24 k-points, further k-points of its own for the field's response): 32 s on 16 vCPUs (AMD EPYC).", "pydefect, finite-size charge corrections, 12 runs: 2 to 3 s each on 4 vCPUs (AMD EPYC), summing to 25 s.", "Our DFT code, r²SCAN single point, 4 runs (1 k-point): from 23 s (48 atoms) to 60 s (49 atoms, spin-polarised) on 4 vCPUs (Intel Xeon), summing to 2.5 min.", "Its runs, timed or not, include those on the perfect crystal, and any on an element, but not those behind its hull of competing phases."]}}